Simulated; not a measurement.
{"formula": "Zn4P6N12S", "space_group": "I-43m", "property": "point defect", "of": {"defect": "Nd on Zn's site"}, "method": {"name": "HSE06 supercell at one k-point, with the atoms held where r²SCAN left them after a search in PBEsol, and corrected for its size, with the 4f electrons of Nd held in the core, as many as Nd³⁺ has", "program": "VASP 6.6.1, with our DFT code for the band gap and the permittivities, and pydefect 0.10.1 for the correction", "known_error": "This sort of defect wasn't checked systematically, but donors' levels deeper than 0.1 eV were 0.3 eV from measured ones on average, and anion vacancies' 0.5 eV; any level at which the 4f shell of Nd gains or loses an electron is missing, and so is any charge that needs one."}, "notes": ["The 4f electrons of Nd are held in the core, so any band edge, level or trapping that they would bring is left out.", "Each charge's spin was chosen at a k-point that splits degenerate levels, and in PBEsol unless another came close there, so a higher one may be the true one. Only the nearest neighbours are listed, so longer bonds may be left out.", "The remaining notes are on the crystal's structure and ground state.", "The gap in r²SCAN is typically 20 to 30% too narrow, by our tests."], "caution": "Some of these results are doubtful; see the notes after them.", "structure": {"cell": {"a": 8.176}, "sites": [["Zn", "8c", 0.1658, 0.1658, 0.1658], ["P", "12d", 0.25, 0.5, 0], ["N", "24g", 0.1401, 0.1401, 0.41], ["S", "2a", 0, 0, 0]], "relaxed_in": "r²SCAN", "starting_structure": "a calculated one from the Materials Project"}, "values": {"host_band_gap_eV": 5.83, "stable_charges": [1, 0, -1, -2, -3], "transition_levels": [{"charges": "+1/0", "above_valence_band_eV": 4.76, "below_conduction_band_eV": 1.06}, {"charges": "0/-1", "above_valence_band_eV": 5.19, "below_conduction_band_eV": 0.64}, {"charges": "-1/-2", "above_valence_band_eV": 5.36, "below_conduction_band_eV": 0.47}, {"charges": "-2/-3", "above_valence_band_eV": 5.52, "below_conduction_band_eV": 0.31}]}, "ground_state": {"method": "r²SCAN", "program": "our DFT code", "energy_above_hull_meV_per_atom": 0, "magnetic_order": "none"}, "notes_on_the_results": {"notes": ["Charges from +1 to −3 were calculated, in a supercell of 92 atoms whose images lie 11.6 Å apart. There, at one mean-value k-point, away from Γ, VASP relaxed 21 defect structures with PBEsol, and then, with r²SCAN, the best at each charge that the defect held. A relaxation stops, often at its first step in the second functional, once it is predicted to gain under 4 meV more in the first or 8 meV in the second, and that gain is counted. One that runs out of steps may have up to 50 meV left. The size correction (after Kumagai and Oba) uses a static permittivity of 8.1.", "VASP then ran HSE06 on five of the defect's structures and on the perfect cell, with the atoms held. Those are the states that were stable in r²SCAN or might become so, and the hybrid hasn't tested any other charge. The valence-band top is the perfect cell's highest level, moved by r²SCAN's step from its k-point to the true top, and the gap of 5.8 eV is HSE06's by our DFT code.", "As the Fermi level rises through the gap, the defect's charge goes from +1 to 0, then −1, then −2, then −3. (+1/0) lies 4.76 eV above the valence-band top and 1.06 eV below the conduction-band bottom. (0/−1) lies 5.19 eV above the valence-band top and 0.64 eV below the conduction-band bottom. (−1/−2) lies 5.36 eV above the valence-band top and 0.47 eV below the conduction-band bottom. (−2/−3) lies 5.52 eV above the valence-band top and 0.31 eV below the conduction-band bottom.", "Counting from the valence-band top, the study from r²SCAN's energies, in the same gap, has (+1/0) at 4.63 eV; (0/−1) at 5.12 eV; (−1/−2) at 5.38 eV; (−2/−3) at 5.52 eV.", "At a charge of +1, it has 3 N at 2.31 Å and 1 S at 2.71 Å, where Zn had 3 N at 2.02 Å and 1 S at 2.35 Å, and lies 0.3 Å off the site, and one S atom has moved 0.7 Å away from the defect's site. At a charge of 0, with one unpaired electron and 55% of the atoms' spin on one Nd, it has 3 N at 2.38 to 2.42 Å and 1 S at 2.73 Å, where Zn had 3 N at 2.02 Å and 1 S at 2.35 Å, and lies 0.6 Å off the site, and one S atom has moved 1.0 Å away from the defect's site. At a charge of −1, with two unpaired electrons and 53% of the atoms' spin on one Nd, it has 3 N at 2.48 to 2.54 Å and 1 S at 2.70 Å, where Zn had 3 N at 2.02 Å and 1 S at 2.35 Å, and lies 0.8 Å off the site, and one S atom has moved 1.1 Å away from the defect's site. At a charge of −2, with one unpaired electron and 66% of the atoms' spin on one Nd and one Zn, it has 4 N at 2.38 to 2.89 Å, 1 S at 2.62 Å and 1 Zn at 2.89 Å, where Zn had 4 N at 2.02 to 3.07 Å and 1 S at 2.35 Å, and lies 0.7 Å off the site, and one S atom has moved 1.6 Å off its site. At a charge of −3, it has 3 N at 2.38 to 2.48 Å, 1 S at 2.66 Å and 2 Zn at 2.88 Å, where Zn had 3 N at 2.02 Å and 1 S at 2.35 Å, and lies 0.6 Å off the site, and one S atom has moved 1.7 Å off its site.", "The charges −1 and −2 are stable by 0.08 eV at most, which is within this method's error, so they may not all be stable. HSE06 often makes so wide a gap too narrow, by a few tenths of an eV or, in the widest, by over 2 eV, so levels may lie further from one edge or both than is given, and one just inside the true gap may be missed."]}, "run_times": {"this_property": ["Our DFT code, r²SCAN single point (23 atoms, 32 k-points): 10 s on 4 vCPUs (AMD EPYC).", "Our DFT code, HSE06 single point with band energies (23 atoms, 3×3×3 k-mesh, bands at 4 k-points): 62 s on 16 vCPUs (AMD EPYC).", "Our DFT code, r²SCAN single point with band energies (23 atoms, 4×4×4 k-mesh, bands at 4 k-points): 13 s on 4 vCPUs (AMD EPYC).", "Our DFT code, r²SCAN DFPT Γ-point phonons, permittivity and Born charges with their ground state (23 atoms, 32 k-points, further k-points of its own for the field's response): 43 s on 16 vCPUs (AMD EPYC).", "pydefect, finite-size charge corrections, 30 runs: 2 to 3 s each on 4 vCPUs, summing to 64 s.", "Its runs, timed or not, include those on the perfect crystal, and the semilocal search for the defect's structures."]}}